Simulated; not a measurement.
{"formula": "La5O4(SeO3)2Cl3", "space_group": "C2/m", "property": "electric field gradients and quadrupole couplings", "method": {"name": "r²SCAN", "program": "dft", "known_error": "In our tests on 74 crystals, 83 quadrupole couplings of various elements lay typically 10% from the measured ones, and within 25% four times in five, though small ones can be far off."}, "notes": ["The gradients are for atoms at rest. Vzz is the tensor's principal value of largest size. A coupling is the size of eQVzz/h, for the isotope's tabulated quadrupole moment Q (Stone, IAEA, INDC(NDS)-0833, 2021). A site's number counts its element's sites in the structure's order.", "The remaining notes are on the crystal's structure and ground state.", "The gap in r²SCAN is typically 20 to 30% too narrow, by our tests."], "caution": "Some of these results are doubtful; see the notes after them.", "structure": {"cell": {"a": 13.021, "b": 5.659, "c": 10.067, "beta": 92.34}, "sites": [["La", "2a", 0, 0, 0], ["La", "4i", 0.2927, 0, 0.1105], ["La", "4i", 0.388, 0, 0.7535], ["Se", "4i", 0.0807, 0, 0.6876], ["Cl", "2d", 0, 0.5, 0.5], ["Cl", "4i", 0.1735, 0, 0.3621], ["O", "4i", 0.206, 0, 0.7339], ["O", "8j", 0.0442, 0.2317, 0.7881], ["O", "8j", 0.1473, 0.2548, 0.0612]], "relaxed_in": "r²SCAN", "starting_structure": "a calculated one from the Open Quantum Materials Database"}, "values": {"sites": {"La1": {"Vzz_1e21_V_per_m2": -14.1, "asymmetry": 0.21, "isotope": "139La", "quadrupole_coupling_size_MHz": 70.3, "highest_NQR_line_MHz": 15.0}, "La2": {"Vzz_1e21_V_per_m2": -7.99, "asymmetry": 0.61, "isotope": "139La", "quadrupole_coupling_size_MHz": 39.8, "highest_NQR_line_MHz": 8.19}, "La3": {"Vzz_1e21_V_per_m2": -13.7, "asymmetry": 0.42, "isotope": "139La", "quadrupole_coupling_size_MHz": 68.2, "highest_NQR_line_MHz": 14.4}, "Se": {"Vzz_1e21_V_per_m2": -36.5, "asymmetry": 0.1}, "Cl1": {"Vzz_1e21_V_per_m2": 3.97, "asymmetry": 0.21, "Vzz_axis": "towards a neighbouring La", "isotope": "35Cl", "quadrupole_coupling_size_MHz": 7.84, "highest_NQR_line_MHz": 3.95}, "Cl2": {"Vzz_1e21_V_per_m2": 2.15, "asymmetry": 0.84, "Vzz_axis": "along b", "isotope": "35Cl", "quadrupole_coupling_size_MHz": 4.24, "highest_NQR_line_MHz": 2.35}, "O1": {"Vzz_1e21_V_per_m2": 13.6, "asymmetry": 0.17, "isotope": "17O", "quadrupole_coupling_size_MHz": 8.42, "highest_NQR_line_MHz": 2.51}, "O2": {"Vzz_1e21_V_per_m2": 13.5, "asymmetry": 0.09, "isotope": "17O", "quadrupole_coupling_size_MHz": 8.36, "highest_NQR_line_MHz": 2.5}, "O3": {"Vzz_1e21_V_per_m2": -1.36, "asymmetry": 0.48, "isotope": "17O", "quadrupole_coupling_size_MHz": 0.843, "highest_NQR_line_MHz": 0.243}}}, "ground_state": {"method": "r²SCAN", "program": "dft", "energy_above_hull_meV_per_atom": 13, "magnetic_order": "none"}, "notes_on_the_results": {"notes": ["By Löwdin's projections, Cl1's p orbital along the axis of Vzz holds 1.78 electrons, and the two across it 1.90 each on average; Cl2's p orbital along the axis of Vzz holds 1.82 electrons, and the two across it 1.86 each on average. These counts move charge from anions to cations, so they compare only between sites with like neighbours, and to about 0.03 electron. In our tests an imbalance of under 0.2 electron followed the gradient poorly.", "Where the asymmetry is near 1, Vzz's sign and axis say little."]}, "run_times": {"this_property": ["r²SCAN single point with electric field gradients (20 atoms, 108 k-points): 14 s on 16 vCPUs (Intel Xeon).", "r²SCAN single point (20 atoms, 108 k-points): 21 s on 16 vCPUs (Intel Xeon).", "Together these used 9.3 vCPU-minutes."]}}